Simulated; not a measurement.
{"formula": "In2Sn5Bi2", "space_group": "C2/m", "property": "optical response and colour of a metal", "method": {"name": "r²SCAN+rVV10", "program": "dft", "known_error": "In our tests on 21 metals, its reflectance near 633 nm missed the measured one by 4 percentage points in the median, but by 19 to 28 in copper, TiN and AuAl₂, and in an earlier test by 38 in VN."}, "notes": ["The spectrum is that of independent particles, without local fields or spin–orbit coupling. The free electrons' damping isn't calculated, but taken as 0.1 eV. The transitions between bands are smeared by 0.1 eV, and their lifetimes, which would smooth peaks and dips, are left out.", "A reflectance is a flat surface's at normal incidence, and the colour is that of its mirror reflection in daylight. They and ε are means over polarisations. The film is free-standing and has that mean ε, and the sunlight is AM1.5G. The sphere is far smaller than the wavelength, and a value for a range is a mean over photon energy. The dip is the lowest clear local minimum from 390 to 750 nm, and its place is only rough.", "The lowest plasmon is taken as the first energy at which ε₁ rises through zero with an ε₂ under 2, or under 5 if that zero is sharp. The strongest peak of energy loss can lie far higher. Over 8 eV ε₁ often grazes zero, so the plasmon can be many eV wide, and another zero could have counted. Its energy hasn't been tested against measurement."], "caution": "The crystal's structure or ground state is in some doubt; see the notes after the results.", "values": {"unscreened_plasma_energy_of_free_electrons_eV": 6.63, "least_unscreened_plasma_energy_over_polarisations_eV": 5.39, "polarisation_of_plasmon_and_onset": "in the direction in which the crystal conducts best", "lowest_plasmon_eV": 13.29, "interband_onset_eV": null, "reflectance_percent": {"450 nm": 82, "550 nm": 80, "633 nm": 80, "650 nm": 79}, "permittivity_at_633_nm": {"ε1": -31, "ε2": 32}, "dip_in_reflectance": {"wavelength_nm": 710, "reflectance_percent": 78}, "interband_ε2": {"0.5 eV": 221, "0.75 eV": 127, "1 eV": 78, "1.25 eV": 49, "1.5 eV": 38, "2 eV": 31, "3 eV": 11, "5 eV": 2.0}, "plasmonic_quality_−ε1/ε2_at_633_nm": 0.97, "colour_CIELAB": {"L*": 92, "a*": 0, "b*": -1, "C*": 1}, "sunlight_absorbed_by_an_opaque_piece_percent": 17, "daylight_through_a_10_nm_film_percent": 10, "width_of_hyperbolic_range_eV": 0.0, "absorption_of_a_small_sphere_in_water_um2_per_um3": {"400 to 700 nm": 5.7, "700 to 1350 nm": 1.7}, "mean_interband_ε2_from_800_to_2500_nm": 92}, "structure": {"cell": {"a": 13.225, "b": 5.28, "c": 7.495, "beta": 105.62}, "sites": [["In", "4i", 0.2083, 0, 0.3261], ["Sn", "2a", 0, 0, 0], ["Sn", "4i", 0.1062, 0, 0.6535], ["Sn", "4i", 0.4296, 0, 0.6477], ["Bi", "4i", 0.3526, 0, 0.0512]], "relaxed_in": "r²SCAN+rVV10", "starting_structure": "a calculated one from the Alexandria database"}, "ground_state": {"method": "r²SCAN+rVV10", "program": "dft", "energy_above_hull_meV_per_atom": 162, "magnetic_order": "none"}, "notes_on_the_results": {"notes": ["The free electrons' plasma energy is 6.63 eV (7.6 at 21° from c, 6.7 along b and 5.4 at 37° from a). The plasmon is given for light polarised in the direction in which the crystal conducts best. With the transitions between bands, the lowest plasmon lies at 13.29 eV, where that polarisation's ε₁ rises through zero and ε₂, with the free electrons' part, is 0.27.", "For light polarised in the direction in which the crystal conducts best, the ε₂ of the transitions between bands is already over 1 at 0.3 eV, the lowest energy that is looked at, so no onset is given. A clear window, in which it stays under 1 just above the plasmon, is looked for only where the plasmon lies under 5 eV.", "At 633 nm, depending on the polarisation, the reflectance runs from 76 to 84%, a contrast of 8 points.", "The absorption of a small sphere of it in water has no strong, clear peak between 0.5 and 5 eV, but rises to 56 μm² per μm³ by 5 eV. The sphere's plasmon needs ε₁ near −3.5 and a small ε₂.", "The remaining notes are on the crystal's structure and ground state.", "Started from a learned potential's guess instead, DFT relaxes the crystal into another form, with space group C2/m and 28.87 Å³ per atom, which is 31 meV per atom lower, and which the energy above the hull doesn't count."]}, "run_times": {"this_property": ["r²SCAN+rVV10 single point with independent-particle optics (9 atoms, 240 k-points, 69 empty bands): 14 min on 16 vCPUs (AMD EPYC)."]}}